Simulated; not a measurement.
{"formula": "Cs2K3PuO6", "space_group": "C2/m", "property": "band gap", "method": {"name": "HSE06, without phonons or spin–orbit coupling", "program": "dft", "known_error": "We have no test on such magnets, and in our tests on four magnetic dioxides of actinides HSE06 missed the measured gap by 0.3 eV on average."}, "notes": ["The least direct gap is taken within one spin.", "Spin–orbit coupling, which is left out, splits a partly filled f shell, and may change this gap markedly.", "Coordinates of k are in the reciprocal axes of the conventional cell.", "The remaining notes are on the crystal's structure and ground state.", "A partly filled 5f shell has several states in r²SCAN, and a calculation can end in one that is up to 0.1 eV per atom above the lowest, with another gap and another ranking of the magnetic orders.", "r²SCAN puts the filled 5f levels of plutonium too high and the empty ones too low, so the real gap may be much wider than r²SCAN's, as it was by 1.5 to 2 eV in our tests of three dioxides.", "r²SCAN can choose the wrong magnetic order, or give one to a crystal that really has none."], "caution": "The crystal's structure or ground state is in some doubt; see the notes after the results.", "values": {"band_gap_eV": 3.45, "gap_type": "indirect", "valence_top_at": "zone-boundary point k = (0.5, 0.5, −0.5)", "conduction_bottom_at": "zone-boundary point k = (0, 1, 0)", "least_direct_gap_eV": 3.49, "least_direct_gap_at": "zone-boundary point k = (0, 1, 0)", "band_gap_with_spin_orbit_eV": null}, "structure": {"cell": {"a": 6.999, "b": 12.221, "c": 6.352, "beta": 112.85}, "sites": [["Cs", "4g", 0, 0.1693, 0], ["K", "2c", 0, 0, 0.5], ["K", "4h", 0, 0.3497, 0.5], ["Pu", "2b", 0, 0.5, 0], ["O", "4i", 0.3266, 0, 0.1878], ["O", "8j", 0.1842, 0.3834, 0.2084]], "relaxed_in": "r²SCAN", "starting_structure": "a calculated one from the Alexandria database"}, "ground_state": {"method": "r²SCAN", "program": "dft", "energy_above_hull_meV_per_atom": 29, "band_gap_eV": 2.33, "band_gap_with_spin_orbit_eV": 1.79, "magnetic_order": "ferromagnetic", "kind_of_order_is_decided_in_this_method": false}, "notes_on_the_results": {"notes": ["Both edges belong to the majority spin.", "HSE06 with spin–orbit coupling isn't set up here for magnets. The change that the coupling makes in r²SCAN would leave a gap of 2.91 eV, but what it does to this partly filled shell there needn't hold in HSE06.", "The remaining notes are on the crystal's structure and ground state.", "The ground state's moments on plutonium are the spins alone, without the orbital moments that spin–orbit coupling brings. The real moments on plutonium, and their order, may be quite different, or they may vanish.", "The magnetic order is undecided, since the lowest states are too close to rank with confidence."]}, "run_times": {"this_property": ["HSE06 single point with band energies, 2 runs (12 atoms, 36 k-points, bands at 6 k-points, spin-polarised): 3.1 to 3.9 min each on 16 vCPUs.", "PBEsol+U single point, 2 runs (12 atoms, 12 k-points, spin-polarised): 9 to 11 s each on 4 vCPUs (Intel Xeon).", "PBEsol+U search for the lowest filling of the orbitals (12 atoms, 12 k-points, spin-polarised, light settings): 61 s on 4 vCPUs (Intel Xeon).", "Together these used 2.0 vCPU-hours."]}}